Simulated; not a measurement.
{"formula": "Pd3P", "space_group": "Pnma", "property": "electric field gradients and quadrupole couplings", "method": {"name": "r²SCAN", "program": "dft", "known_error": "In our tests on 74 crystals, 83 quadrupole couplings of various elements lay typically 10% from the measured ones, and within 25% four times in five, though small ones can be far off."}, "notes": ["The gradients are for atoms at rest. Vzz is the tensor's principal value of largest size. A site's number counts its element's sites in the structure's order."], "caution": "Some of these results are doubtful; see the notes after them.", "values": {"sites": {"Pd1": {"Vzz_1e21_V_per_m2": null}, "Pd2": {"Vzz_1e21_V_per_m2": null}, "P": {"Vzz_1e21_V_per_m2": -1.7, "asymmetry": 0.29, "Vzz_axis": "at 40° to its shortest bond (to Pd)"}}}, "structure": {"cell": {"a": 6.034, "b": 7.455, "c": 5.21}, "sites": [["Pd", "4c", 0.0277, 0.25, 0.1299], ["Pd", "8d", 0.1729, 0.0632, 0.6637], ["P", "4c", 0.3812, 0.25, 0.959]], "relaxed_in": "r²SCAN", "starting_structure": "a measured one from the Crystallography Open Database"}, "ground_state": {"method": "r²SCAN", "program": "dft", "energy_above_hull_meV_per_atom": 0, "magnetic_order": "none"}, "notes_on_the_results": {"notes": ["In 10²¹ V/m², Vzz comes out as −7.18 (asymmetry 0.84) at Pd1 and −5.57 (asymmetry 0.86) at Pd2. That isn't given as a value, since it's what is left of large parts that cancel, on which our codes have disagreed.", "By Löwdin's projections, P's p orbital along the axis of Vzz holds 1.19 electrons, and the two across it 1.18 each on average. These counts move charge from anions to cations, so they compare only between sites with like neighbours, and to about 0.03 electron. In our tests an imbalance of under 0.2 electron followed the gradient poorly.", "Where the asymmetry is near 1, Vzz's sign and axis say little.", "The remaining notes are on the crystal's structure and ground state.", "Learned potentials relaxed some other structures of this formula and put them higher, and DFT didn't calculate them, so one may still be lower."]}, "run_times": {"this_property": ["r²SCAN single point with electric field gradients, 2 runs (16 atoms): 13 s (384 k-points) and 17 s (840 k-points) on 16 vCPUs (AMD EPYC).", "r²SCAN single point (16 atoms, 420 k-points): 20 s on 16 vCPUs (AMD EPYC).", "Together these used 13 vCPU-minutes."]}}